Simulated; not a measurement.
{"formula": "Sc5Te", "space_group": "P4/mmm", "property": "magnetic moments under pressure", "method": {"name": "r²SCAN, from cells of slightly less and more volume with the shape and atoms relaxed, at 0 K", "program": "dft", "known_error": "In our tests of r²SCAN on three strongly magnetic metals, the net moment's fall with pressure was within 12% of the measured one in two of them, but three times too small in YFe₂, and in 29 crystals whose d ln m/d ln V was 1 or more, another meta-GGA found no magnetic order in half, and typically differed by a factor of two in the rest."}, "notes": ["The values leave out spin–orbit coupling."], "caution": "The crystal's structure or ground state is in some doubt; see the notes after the results.", "structure": {"cell": {"a": 3.795, "c": 10.02}, "sites": [["Sc", "1a", 0, 0, 0], ["Sc", "2g", 0, 0, 0.3441], ["Sc", "2h", 0.5, 0.5, 0.1678], ["Te", "1d", 0.5, 0.5, 0.5]], "relaxed_in": "r²SCAN", "starting_structure": "a calculated one from the Alexandria database"}, "values": {"log_moment_slope_with_log_volume": 3.37, "hydrostatic_bulk_modulus_GPa": 63.3}, "ground_state": {"method": "r²SCAN", "program": "dft", "energy_above_hull_meV_per_atom": 87, "magnetic_order": "ferrimagnetic", "kind_of_order_is_decided_in_this_method": false}, "notes_on_the_results": {"notes": ["With 2% less and more volume (steps of 0.02 in ln V), and the shape and atoms relaxed, in the same magnetic order, the pressure changes by +1.31 and −1.22 GPa, which is a bulk modulus of 63.3 GPa. Each 1% of volume changes a by 0.33% and c by 0.33%.", "The integral of the spin density's size, which is 0.18 μB per atom, changes by −6.65% when squeezed and by +6.84% when stretched, so d ln m/d ln V is 3.37. The net moment changes by −0.038 and +0.042 μB per formula unit.", "The remaining notes are on the crystal's structure and ground state.", "The magnetic order is undecided, since the lowest states are too close to rank with confidence. DFT often gives a metal weak moments that the real one lacks, so this one's may not be real.", "In its magnetic order, a distortion strains the crystal by up to 0.3% and shifts atoms by up to 0.07 Å, which is averaged out in the structure that is given."]}, "run_times": {"this_property": ["r²SCAN relaxation in a fixed cell, 6 runs (12 atoms, 320 k-points, spin-polarised): from 47 s (1 step) to 76 s (3 steps) on 16 vCPUs (AMD EPYC), summing to 6.5 min."]}}